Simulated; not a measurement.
{"formula": "Ti2Fe12P7", "space_group": "P-6", "property": "Bader charges", "method": {"name": "r²SCAN, with Bader's analysis of the density", "program": "our DFT code", "known_error": "In our tests on over 100 crystals, our DFT code's and VASP's mean charges of an element differed by 0.01 e in the median, and by about 0.3 e at most, in perchlorates, where our DFT code's match a calculation with all the electrons."}, "notes": ["Sites are numbered by element in the order of the structure's list, and are given only where an element's atoms differ by 0.05 e or more.", "A range is over the atoms of one site, which the magnetic order or its distortion makes unlike.", "A Bader charge is not an oxidation state: in a salt it's usually smaller, and in an alloy it also counts how the atoms share the space.", "Our own script averages the atoms' charges, and gives any maximum of the density on a bond between two like atoms of a non-metal or metalloid to those atoms.", "Electrons between the atoms, as in an electride, count as an atom's unless the density has a maximum there.", "The remaining notes are on the crystal's structure and ground state.", "r²SCAN puts the magnetic metals Cr, Fe and Co too low in energy beside many of their compounds, so one that has been made can seem unstable, most of all where that element is among its competing phases.", "r²SCAN can give a metal moments that are too large, or that the real one lacks, and can choose the wrong order."], "caution": "The crystal's structure or ground state is in some doubt; see the notes after the results.", "values": {"mean_charges_e": {"Ti": 1.54, "Fe": 0.27, "P": -0.9}, "charges_of_unlike_sites_e": {"Fe1": 0.17, "Fe2": {"from": 0.16, "to": 0.22}, "Fe3": {"from": 0.08, "to": 0.19}, "Fe4": 0.59, "P1": -0.85, "P2": {"from": -0.94, "to": -0.87}, "P3": -0.92}, "mean_basin_volumes_Å3": {"Ti": 10.0, "Fe": 10.1, "P": 14.1}}, "structure": {"cell": {"a": 8.804, "c": 3.567}, "sites": [["Ti", "1a", 0, 0, 0], ["Ti", "1d", "1/3", "2/3", 0.5], ["Fe", "3j", 0.0962, 0.3938, 0], ["Fe", "3j", 0.3834, 0.2115, 0], ["Fe", "3k", 0.0531, 0.7697, 0.5], ["Fe", "3k", 0.5428, 0.115, 0.5], ["P", "1e", "2/3", "1/3", 0], ["P", "3j", 0.0882, 0.6339, 0], ["P", "3k", 0.2528, 0.0426, 0.5]], "relaxed_in": "r²SCAN", "starting_structure": "a guess, made by putting other elements into another crystal's structure, and relaxing or resizing it with learned potentials"}, "ground_state": {"method": "r²SCAN", "program": "our DFT code", "energy_above_hull_meV_per_atom": 41, "magnetic_order": "antiferromagnetic", "kind_of_order_is_decided_in_this_method": false}, "notes_on_the_results": {"notes": ["The remaining notes are on the crystal's structure and ground state.", "The magnetic order is undecided, since the lowest states are too close to rank with confidence.", "In its magnetic order, a distortion strains the crystal by up to 0.8% and shifts atoms by up to 0.07 Å, which is averaged out in the structure that is given."]}, "run_times": {"this_property": ["Our DFT code, r²SCAN single point with Bader charges (42 atoms, 252 k-points, spin-polarised): 16 min on 16 vCPUs (AMD EPYC)."]}}